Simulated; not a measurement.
{"formula": "ZrGeTe3Se", "space_group": "Cmc2_1", "property": "orbital make-up of the electronic states", "method": {"name": "r²SCAN+rVV10, with Löwdin's projections of the states", "program": "our DFT code", "known_error": "In our tests on 61 crystals, our DFT code and VASP agreed within 0.05 eV on a centre and 1 point on a share nine times in ten, but another choice of orbitals often changes a share by 10 to 60% of itself, and typically moves a centre by 0.1 eV, or by 0.3 for an early metal's d and 0.7 for a metal's p."}, "notes": ["Our DFT code projects the states on free atoms' orbitals, made orthogonal by Löwdin's method, and our own script averages over energy, so counts and shares are approximate.", "A shell's centre is the mean energy of the middle 80% of its filled states, over all its element's atoms, and its marks are the means around their 10% and 90% points. Its count includes its share of the bonds, so a formally empty shell has one too.", "Energies are from the valence-band top, and states are counted down to −17 eV. A shell may have gaps between its marks, so its centre is a mean and needn't be a level. Weight in a distant band can pull a mark far out, and the centre too.", "The shares of the highest filled and the lowest empty state are means over any states that are degenerate with them. Those within 0.3 eV can differ, since a flatter band nearby can outweigh that state.", "The rest of the states lies in shells that aren't named, such as most elements' outer s, or in no orbital, as between the atoms. Most metals' empty p shells aren't projected on, so their neighbours' counts and shares take in part of that weight.", "These states are calculated without spin–orbit coupling, which would split Se 4p and Te 5p.", "The remaining notes are on the crystal's structure and ground state.", "Without spin–orbit coupling, a narrow gap in r²SCAN+rVV10 of a compound of Sb, Te, Hg or Tl can be too wide as well as too narrow."], "values": {"filled_shells": {"Zr 4d": {"electrons_per_atom": 3.0, "centre_eV": -2.69, "lower_mark_eV": null, "upper_mark_eV": -1.0}, "Ge 4s": {"electrons_per_atom": 1.6, "centre_eV": -8.26, "lower_mark_eV": -12.4, "upper_mark_eV": -3.2}, "Ge 4p": {"electrons_per_atom": 2.4, "centre_eV": null, "lower_mark_eV": null, "upper_mark_eV": -1.3}, "Te 5s": {"electrons_per_atom": 1.8, "centre_eV": -11.08, "lower_mark_eV": -13.0, "upper_mark_eV": -6.7}, "Te 5p": {"electrons_per_atom": 4.2, "centre_eV": -2.76, "lower_mark_eV": -5.6, "upper_mark_eV": -1.0}, "Se 4p": {"electrons_per_atom": 4.3, "centre_eV": -3.51, "lower_mark_eV": -5.6, "upper_mark_eV": -1.5}}, "shares_within_0.3_eV_of_the_valence_band_top_percent": {"Te 5p": 46, "Zr 4d": 23, "Se 4p": 12, "Ge 4p": 11, "Ge 4s": 5, "Te 5s": 1, "the rest": 2}, "shares_within_0.3_eV_of_the_conduction_band_bottom_percent": {"Zr 4d": 43, "Te 5p": 21, "Se 4p": 17, "Ge 4p": 7, "Ge 4s": 3, "Te 5s": 2, "the rest": 6}, "shares_of_the_highest_filled_state_percent": {"Te 5p": 41, "Zr 4d": 25, "Se 4p": 15, "Ge 4p": 11, "Ge 4s": 5, "Te 5s": 1, "the rest": 2}, "shares_of_the_lowest_empty_state_percent": {"Zr 4d": 38, "Ge 4p": 21, "Te 5p": 12, "Se 4p": 11, "Ge 4s": 8, "Te 5s": 2, "the rest": 7}}, "structure": {"cell": {"a": 3.947, "b": 16.001, "c": 11.022}, "sites": [["Zr", "4a", 0, 0.1534, 0], ["Ge", "4a", 0, 0.2734, 0.1912], ["Te", "4a", 0, 0.1165, 0.7265], ["Te", "4a", 0, 0.2179, 0.4217], ["Te", "4a", 0, 0.4021, 0.6856], ["Se", "4a", 0, 0.4663, 0.4735]], "relaxed_in": "r²SCAN+rVV10", "starting_structure": "a calculated one from the Open Quantum Materials Database"}, "ground_state": {"method": "r²SCAN+rVV10", "program": "our DFT code", "energy_above_hull_meV_per_atom": 37, "magnetic_order": "none"}, "notes_on_the_results": {"notes": ["Part of Ge 4p lies far down, among the s bands, which pull its lower mark down to −10.8 eV, and can pull its centre too, which comes out at −3.91 eV, so neither is given as a value.", "Part of Zr 4d lies far down, among the s bands, which pull its lower mark down to −8.0 eV, so that isn't given as a value."]}, "run_times": {"this_property": ["Our DFT code, r²SCAN+rVV10 single point with density of states (12 atoms, 192 k-points, 1,125-point k-mesh for the density of states): 89 s on 16 vCPUs (AMD EPYC)."]}}